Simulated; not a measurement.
{"formula": "YMnGe", "space_group": "Pnma", "property": "optical response and colour of a metal", "method": {"name": "r²SCAN", "program": "dft", "known_error": "In our tests on 21 metals, its reflectance near 633 nm missed the measured one by 4 percentage points in the median, but by 19 to 28 in copper, TiN and AuAl₂, and in an earlier test by 38 in VN."}, "notes": ["The spectrum is that of independent particles, without local fields or spin–orbit coupling. The free electrons' damping isn't calculated, but taken as 0.1 eV. The transitions between bands are smeared by 0.1 eV, and their lifetimes, which would smooth peaks and dips, are left out.", "A reflectance is a flat surface's at normal incidence, and the colour is that of its mirror reflection in daylight. They and ε are means over polarisations. The film is free-standing and has that mean ε, and the sunlight is AM1.5G. The sphere is far smaller than the wavelength, and a value for a range is a mean over photon energy.", "These are the figures of the magnetic order that is given, and can change much with that order. The plasma energy and colour can be far off if the moments are false. Its magnetic order, with its orbitals, has less symmetry than the structure, and so adds to any difference between polarisations. Domains, or warmth, would average that part out.", "The lowest plasmon is taken as the first energy at which ε₁ rises through zero with an ε₂ under 2, or under 5 if that zero is sharp. The strongest peak of energy loss can lie far higher. Over 8 eV ε₁ often grazes zero, so the plasmon can be many eV wide, and another zero could have counted. Its energy hasn't been tested against measurement.", "The remaining notes are on the crystal's structure and ground state.", "A real form can lie above another if it is made at high pressure or temperature. DFT can also misrank two forms, as r²SCAN puts rutile above anatase, and hcp Co above bcc.", "A non-collinear magnetic order, of which none was calculated, may be lower.", "r²SCAN can give a metal moments that are too large, or that the real one lacks, and can choose the wrong order.", "r²SCAN's large moments on Mn made several metals' volumes over 5% too large in our tests."], "caution": "The crystal's structure or ground state is in some doubt; see the notes after the results.", "structure": {"cell": {"a": 7.102, "b": 4.136, "c": 8.177}, "sites": [["Y", "4c", 0.0235, 0.25, 0.1753], ["Mn", "4c", 0.1389, 0.25, 0.5582], ["Ge", "4c", 0.2742, 0.25, 0.8797]], "relaxed_in": "r²SCAN", "starting_structure": "a measured one from the Crystallography Open Database"}, "values": {"unscreened_plasma_energy_of_free_electrons_eV": 1.15, "polarisation_of_plasmon_and_onset": "along b", "lowest_plasmon_eV": 15.31, "interband_onset_eV": null, "reflectance_percent": {"450 nm": 43, "550 nm": 47, "633 nm": 48, "650 nm": 48}, "permittivity_at_633_nm": {"ε1": 5.7, "ε2": 18}, "interband_ε2": {"0.5 eV": 33, "0.75 eV": 25, "1 eV": 24, "1.25 eV": 21, "1.5 eV": 19, "2 eV": 18, "3 eV": 12, "5 eV": 9.2}, "colour_CIELAB": {"L*": 74, "a*": -1, "b*": 4, "C*": 4}, "sunlight_absorbed_by_an_opaque_piece_percent": 52, "daylight_through_a_10_nm_film_percent": 27, "width_of_hyperbolic_range_eV": null, "absorption_of_a_small_sphere_in_water_um2_per_um3": {"400 to 700 nm": 15, "700 to 1350 nm": 5.0}, "mean_interband_ε2_from_800_to_2500_nm": 24}, "ground_state": {"method": "r²SCAN", "program": "dft", "energy_above_hull_meV_per_atom": 12, "magnetic_order": "antiferromagnetic"}, "notes_on_the_results": {"notes": ["The free electrons' plasma energy is 1.15 eV (0.9 along a, 1.4 along b and 1.1 along c). The plasmon is given for light polarised along b, where the crystal conducts best. That polarisation's ε₁ first rises through zero at 0.18 eV, but with an ε₂ of 86 that is too damped to count as a plasmon. The lowest zero that is sharp, or has little loss, is the plasmon at 15.31 eV.", "For light polarised along b, the ε₂ of the transitions between bands is already over 1 at 0.3 eV, the lowest energy that is looked at, so no onset is given. A clear window, in which it stays under 1 just above the plasmon, is looked for only where the plasmon lies under 5 eV.", "At 633 nm, depending on the polarisation, it reflects 50% along a, 44% along b and 51% along c, a contrast of 7 points.", "The absorption of a small sphere of it in water has no strong, clear peak between 0.5 and 5 eV, but rises to 51 μm² per μm³ by 5 eV. The sphere's plasmon needs ε₁ near −3.5 and a small ε₂.", "From 4.33 eV to 5.05 eV, ε₁ is negative for one polarisation and positive for another, and that is the widest of several such stretches. But to count as hyperbolic it has to be larger in size than ε₂ in both, and no such range is 0.05 eV wide. Within that stretch it comes nearest at 4.52 eV, where ε is 2.1 + 9.5i along a, 0.89 + 10i along b and −0.48 + 9.1i along c.", "The order of its spins splits polarisations that the structure makes alike, so its contrast between polarisations and any hyperbolic range may owe something to that order, and aren't given as values.", "The remaining notes are on the crystal's structure and ground state.", "The crystal lies 12 meV per atom above another structure of this formula, one built by analogy with a form of YMnSi, in space group P4/nmm.", "In its magnetic order, a distortion strains the crystal by up to 0.3% and shifts atoms by up to 0.01 Å, which is averaged out in the structure that is given."]}, "run_times": {"this_property": ["r²SCAN single point with independent-particle optics (24 atoms, 180 k-points, 218 empty bands, spin-polarised): 3.7 h on 16 vCPUs (AMD EPYC)."]}}